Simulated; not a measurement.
{"formula": "Na3Mn2SbO6", "space_group": "C2/m", "property": "electric field gradients and quadrupole couplings", "method": {"name": "r²SCAN+U (U = 1.7 eV on Mn)", "program": "dft", "known_error": "In our tests on 74 crystals, none a known magnet or with a U, 83 quadrupole couplings lay typically 10% from the measured ones, but small ones can be far off, and in four salts with nearly degenerate d orbitals Fe's Mössbauer splittings were mostly 1.6 to 3 times too large."}, "notes": ["The gradients are for atoms at rest. Vzz is the tensor's principal value of largest size. A coupling is the size of eQVzz/h, for the isotope's tabulated quadrupole moment Q (Stone, IAEA, INDC(NDS)-0833, 2021). A site's number counts its element's sites in the structure's order.", "Spin–orbit coupling is left out, which can move the gradients at and beside Sb. In our tests it moved some heavy elements' by next to nothing, and Bi's in Bi₂Se₃ by over half.", "The gradients are those of the magnetic state, whose order, uneven filling of the orbitals or slight distortion can give a site a gradient or an asymmetry that the structure's symmetry forbids. Where it makes a site's atoms differ, the largest is given. An NQR line leaves out the hyperfine field of that order, which would split it.", "The remaining notes are on the crystal's structure and ground state.", "In our tests on oxides of divalent Mn or Ni, the gap in r²SCAN with a U was mostly too narrow, by up to 1.8 eV.", "r²SCAN+U can choose the wrong magnetic order, or give one to a crystal that really has none."], "caution": "Some of these results are doubtful; see the notes after them.", "values": {"sites": {"Na1": {"Vzz_1e21_V_per_m2": -1.49, "asymmetry": 0.85, "isotope": "23Na", "quadrupole_coupling_size_MHz": 3.75, "highest_NQR_line_MHz": 2.09}, "Na2": {"Vzz_1e21_V_per_m2": -1.02, "asymmetry": 0.04, "isotope": "23Na", "quadrupole_coupling_size_MHz": 2.58, "highest_NQR_line_MHz": 1.29}, "Mn": {"Vzz_1e21_V_per_m2": 3.02, "asymmetry": 0.15, "isotope": "55Mn", "quadrupole_coupling_size_MHz": 24.1, "highest_NQR_line_MHz": 7.2}, "Sb": {"Vzz_1e21_V_per_m2": 1.77, "asymmetry": 0.92, "Vzz_axis": "at 70° to its shortest bond (to O)", "isotope": "121Sb", "quadrupole_coupling_size_MHz": 23.2, "highest_NQR_line_MHz": 6.21}, "O1": {"Vzz_1e21_V_per_m2": 7.23, "asymmetry": 0.16, "isotope": "17O", "quadrupole_coupling_size_MHz": 4.48, "highest_NQR_line_MHz": 1.34}, "O2": {"Vzz_1e21_V_per_m2": 7.01, "asymmetry": 0.12, "isotope": "17O", "quadrupole_coupling_size_MHz": 4.34, "highest_NQR_line_MHz": 1.3}}}, "structure": {"cell": {"a": 5.502, "b": 9.498, "c": 5.689, "beta": 109.13}, "sites": [["Na", "2a", 0, 0, 0], ["Na", "4g", 0, 0.3285, 0], ["Mn", "4h", 0, 0.1663, 0.5], ["Sb", "2d", 0, 0.5, 0.5], ["O", "4i", 0.2651, 0, 0.7063], ["O", "8j", 0.2224, 0.3471, 0.7102]], "relaxed_in": "r²SCAN+U (U = 1.7 eV on Mn)", "starting_structure": "a measured one from the Crystallography Open Database"}, "ground_state": {"method": "r²SCAN+U", "program": "dft", "energy_above_hull_meV_per_atom": 0, "magnetic_order": "antiferromagnetic"}, "notes_on_the_results": {"notes": ["By Löwdin's projections, Sb's p orbital along the axis of Vzz holds 0.62 electrons, and the two across it 0.63 each on average. These counts move charge from anions to cations, so they compare only between sites with like neighbours, and to about 0.03 electron. In our tests an imbalance of under 0.2 electron followed the gradient poorly.", "Where the asymmetry is near 1, Vzz's sign and axis say little."]}, "run_times": {"this_property": ["r²SCAN+U single point with electric field gradients (12 atoms, 256 k-points, spin-polarised): 21 s on 16 vCPUs (AMD EPYC).", "r²SCAN+U single point (12 atoms, 256 k-points, spin-polarised): 27 s on 16 vCPUs (AMD EPYC).", "Together these used 13 vCPU-minutes."]}}